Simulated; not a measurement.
{"formula": "CuInSeS", "space_group": "I2_12_12_1", "property": "Raman spectrum", "method": {"name": "harmonic modes at Γ, from force constants, Born charges and Raman tensors by perturbation theory in r²SCAN, with Placzek's formula for a powder's areas at 532 nm and 300 K, off resonance", "program": "The DFT code, with our own scripts for the modes, their symmetries and their areas", "known_error": "In our tests on 40 insulators, half of 110 measured Raman lines were met within 1.4%, and nine in ten within 7%."}, "notes": ["Strongest means of largest area. Widths aren't calculated, and a narrow line may stand taller.", "Only a few kinds of bond are examined in naming a mode's motion, so it may also stretch others.", "The remaining notes are on the crystal's structure and ground state.", "r²SCAN puts Cu's and Ag's filled d levels too high, so such a compound's gap is typically 0.6 to 1.1 eV too narrow, and can close."], "caution": "Some of these results are doubtful; see the notes after them.", "values": {"lines_allowed_by_symmetry": 21, "strongest_line_cm-1": null, "strongest_line_percent_of_area": null, "strongest_line_efficiency_1e-9_per_cm_per_sr": null, "total_efficiency_1e-9_per_cm_per_sr": null, "lines": [{"frequency_cm-1": 62, "symmetry": "B3", "area_percent_of_strongest": null, "kinetic_energy_and_motion": "Cu 59%, In 20%"}, {"frequency_cm-1": 67, "symmetry": "B2", "area_percent_of_strongest": null, "kinetic_energy_and_motion": "Cu 43%, In 35%"}, {"frequency_cm-1": 71, "symmetry": "B1", "area_percent_of_strongest": null, "kinetic_energy_and_motion": "Cu 45%, In 34%, Se 17%"}, {"frequency_cm-1": 75, "symmetry": "B3", "area_percent_of_strongest": null, "kinetic_energy_and_motion": "In 53%, Se 27%, Cu 18%"}, {"frequency_cm-1": 85, "symmetry": "A", "area_percent_of_strongest": null, "kinetic_energy_and_motion": "Cu 41%, In 40%, Se 15%"}, {"frequency_cm-1": 86, "symmetry": "B2", "area_percent_of_strongest": null, "kinetic_energy_and_motion": "In 49%, Cu 39%"}, {"frequency_cm-1": 123, "symmetry": "B2", "area_percent_of_strongest": null, "kinetic_energy_and_motion": "Cu 77%"}, {"frequency_cm-1": 146, "symmetry": "B3", "area_percent_of_strongest": null, "kinetic_energy_and_motion": "Cu 67%, In 32%"}, {"frequency_cm-1": 149, "symmetry": "A", "area_percent_of_strongest": null, "kinetic_energy_and_motion": "Cu 58%, In 33%"}, {"frequency_cm-1": 163, "symmetry": "B3", "area_percent_of_strongest": null, "kinetic_energy_and_motion": "Se 66%, Cu 31%"}, {"frequency_cm-1": 170, "symmetry": "B1", "area_percent_of_strongest": null, "kinetic_energy_and_motion": "Se 69%, Cu 28%"}, {"frequency_cm-1": 196, "symmetry": "A", "area_percent_of_strongest": null, "kinetic_energy_and_motion": "Se 74%, In 21%"}, {"frequency_cm-1": 198, "symmetry": "B1", "area_percent_of_strongest": null, "kinetic_energy_and_motion": "Se 80%, In 17%"}, {"frequency_cm-1": 206, "symmetry": "B2", "area_percent_of_strongest": null, "kinetic_energy_and_motion": "Se 49%, In 48%"}, {"frequency_cm-1": 212, "symmetry": "B3", "area_percent_of_strongest": null, "kinetic_energy_and_motion": "Se 64%, In 35%"}, {"frequency_cm-1": 261, "symmetry": "B2", "area_percent_of_strongest": null, "kinetic_energy_and_motion": "S 78%, Cu 17%; stretches Cu–S"}, {"frequency_cm-1": 267, "symmetry": "B1", "area_percent_of_strongest": null, "kinetic_energy_and_motion": "S 88%; stretches Cu–S"}, {"frequency_cm-1": 283, "symmetry": "B3", "area_percent_of_strongest": null, "kinetic_energy_and_motion": "S 79%, In 16%"}, {"frequency_cm-1": 294, "symmetry": "B2", "area_percent_of_strongest": null, "kinetic_energy_and_motion": "S 87%"}, {"frequency_cm-1": 297, "symmetry": "A", "area_percent_of_strongest": null, "kinetic_energy_and_motion": "S 90%"}, {"frequency_cm-1": 300, "symmetry": "B1", "area_percent_of_strongest": null, "kinetic_energy_and_motion": "S 93%"}], "optical_modes_by_where_symmetry_allows_them": {"Raman": "4A", "Raman and infrared": "5B1 + 6B2 + 6B3"}, "mean_electronic_permittivity": null}, "structure": {"cell": {"a": 5.654, "b": 5.663, "c": 11.411}, "sites": [["Cu", "4c", 0, 0.25, 0.1399], ["In", "4c", 0, 0.25, 0.6274], ["Se", "4b", 0.25, 0.464, 0], ["S", "4a", 0.2276, 0, 0.25]], "relaxed_in": "r²SCAN", "starting_structure": "a calculated one from the Materials Project"}, "ground_state": {"method": "r²SCAN", "program": "dft", "energy_above_hull_meV_per_atom": 5, "magnetic_order": "none"}, "notes_on_the_results": {"notes": ["In r²SCAN the crystal has almost no gap, so any laser would be in resonance.", "In r²SCAN the least direct gap is only 0.20 eV, under our limit of 0.3 eV, below which the response to a field may not be converged.", "In r²SCAN the least direct gap is only 0.20 eV, under our limit of 0.7 eV, below which a response of third order depends strongly on the gap, and may not be converged. So the lines' areas, the permittivity and any longitudinal frequency are unsettled, and nothing that rests on them counts as a value.", "By the unsettled areas, the line of largest area, at 196 cm⁻¹ and of symmetry A, has an efficiency of 79165 × 10⁻⁹ per cm and steradian, and 38% of the area of all the transverse lines. Together, they have 211064 × 10⁻⁹ per cm and steradian.", "The line at 297 cm⁻¹ is 81% as strong as the strongest, so a small error could make them change places.", "In the vibration at 196 cm⁻¹, with the largest move of an atom taken as 0.1 Å, the first-order changes of length include +0.02 Å for Cu–S (2.29 Å long), +0.05 Å for Cu–Se (2.45 Å long) and −0.09 Å for In–Se (2.60 Å long).", "With a least direct gap of only 0.20 eV in r²SCAN, the Raman strengths are rough, and in our test a gap of 1.2 eV gave ZnO the wrong strongest line. They grow fast as a gap narrows, so any error in the gap shows in them, and a laser of 2.33 eV that is near the real gap, or above it, gives other strengths, by resonance.", "Polar modes are given at their transverse frequencies, with only the Raman area that is scattered within about 15 cm⁻¹ of those. Their longitudinal and oblique waves scatter at other frequencies, up to 312 cm⁻¹, and are left out of the lines, the total and the shares.", "A separate calculation of its harmonic spectrum, by frozen waves, found no imaginary mode at its own wavevectors."]}, "run_times": {"this_property": ["r²SCAN DFPT Γ-point phonons with their ground state (8 atoms, 200 k-points): 48 s on 16 vCPUs (AMD EPYC).", "r²SCAN DFPT Γ-point phonons, permittivity and Born charges with their ground state (8 atoms, 200 k-points, 8×8×8 k-mesh for the density and further k-points of its own for the field's response): 6.3 min on 4 vCPUs (Intel Xeon 6975P-C).", "r²SCAN DFPT Raman tensors and χ⁽²⁾ with their ground state (8 atoms, 4×4×4 k-mesh, 8×8×8 k-mesh for the density and further k-points of its own for the field's response): 5.1 min on 16 vCPUs (AMD EPYC).", "Together these used 2.0 vCPU-hours."]}}